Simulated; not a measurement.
{"formula": "K2MoO2(P2O7)", "space_group": "C2/c", "property": "spin–orbit splittings at the band edges", "method": {"name": "r²SCAN with spin–orbit coupling", "program": "dft", "known_error": "In our tests on 11 semiconductors with no atom heavier than tellurium, r²SCAN's split-off energies were typically 5% under the measured ones (in Carrier and Wei, arXiv:cond-mat/0403409), while its gaps are usually too narrow, and its spin splittings have had only one test against measurement (Sakano et al., arXiv:1205.3005)."}, "notes": ["The bands, and so the gap, were made self-consistent with spin–orbit coupling, with no atom moved.", "The crystal has an inversion, which with time reversal keeps every level twofold, so no band's spins are split.", "Coordinates of k are in the reciprocal axes of the conventional cell.", "The remaining notes are on the crystal's structure and ground state.", "In a wide-gap oxide of Ti, V, Nb, Ta, Mo or W, the gap in r²SCAN is typically 0 to 15% below the measured edge of absorption, by our tests."], "structure": {"cell": {"a": 13.75, "b": 8.017, "c": 15.513, "beta": 98.81}, "sites": [["K", "8f", 0.1431, 0.0838, 0.4755], ["K", "8f", 0.1458, 0.1634, 0.7381], ["Mo", "8f", 0.1155, 0.3546, 0.136], ["P", "8f", 0.0375, 0.3018, 0.9237], ["P", "8f", 0.1289, 0.4182, 0.3448], ["O", "8f", 0.0267, 0.1493, 0.8681], ["O", "8f", 0.0369, 0.3201, 0.3552], ["O", "8f", 0.0533, 0.4113, 0.5824], ["O", "8f", 0.0723, 0.2496, 0.0198], ["O", "8f", 0.1227, 0.4823, 0.2493], ["O", "8f", 0.1276, 0.4109, 0.8994], ["O", "8f", 0.148, 0.1719, 0.1884], ["O", "8f", 0.2229, 0.3327, 0.379], ["O", "8f", 0.2251, 0.4271, 0.1121]], "relaxed_in": "r²SCAN", "starting_structure": "a measured one from the Crystallography Open Database"}, "values": {"r²SCAN_gap_without_the_coupling_eV": 3.33, "r²SCAN_gap_with_the_coupling_eV": 3.32, "valence_top_at": "near k = (0.33, 0, 0.42)", "conduction_bottom_at": "Γ", "valence_spin_splitting_meV": 0, "valence_spin_splitting_coefficient_α_eV_Å": 0, "conduction_spin_splitting_meV": 0, "conduction_spin_splitting_coefficient_α_eV_Å": 0}, "ground_state": {"method": "r²SCAN", "program": "dft", "energy_above_hull_meV_per_atom": 0, "magnetic_order": "none"}, "notes_on_the_results": {"notes": ["Without the coupling, neither edge is a threefold level that lies clear of the other bands, so no split-off energy is given."]}, "run_times": {"this_property": ["r²SCAN+SOC single point with band energies (56 atoms, 15 k-points, with a search for the band edges over many further k-points): 61 s on 16 vCPUs (AMD EPYC)."]}}